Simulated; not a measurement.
{"formula": "BaIn2Te4", "space_group": "I4/m", "property": "orbital make-up of the electronic states", "method": {"name": "r²SCAN+rVV10, with Löwdin's projections of the states", "program": "our DFT code", "known_error": "In our tests on 61 crystals, our DFT code and VASP agreed within 0.05 eV on a centre and 1 point on a share nine times in ten, but another choice of orbitals often changes a share by 10 to 60% of itself, and typically moves a centre by 0.1 eV, or by 0.3 for an early metal's d and 0.7 for a metal's p."}, "notes": ["Our DFT code projects the states on free atoms' orbitals, made orthogonal by Löwdin's method, and our own script averages over energy, so counts and shares are approximate.", "A shell's centre is the mean energy of the middle 80% of its filled states, over all its element's atoms, and its marks are the means around their 10% and 90% points. Its count includes its share of the bonds, so a formally empty shell has one too.", "Energies are from the valence-band top, and states are counted down to −17 eV. A shell may have gaps between its marks, so its centre is a mean and needn't be a level. Weight in a distant band can pull a mark far out, and the centre too.", "The shares of the highest filled and the lowest empty state are means over any states that are degenerate with them. Those within 0.3 eV can differ, since a flatter band nearby can outweigh that state.", "The rest of the states lies in shells that aren't named, such as most elements' outer s, or in no orbital, as between the atoms. Most metals' empty p shells aren't projected on, so their neighbours' counts and shares take in part of that weight.", "The empty d shell of Ba is projected on for the shares, and not for the counts.", "The d shell of Ba is wide enough to take in part of the neighbours' states, so its weight in the filled states can be too high.", "These states are calculated without spin–orbit coupling, which would split Ba 5p, In 5p and Te 5p.", "The remaining notes are on the crystal's structure and ground state.", "The gap in r²SCAN+rVV10 is typically 20 to 30% too narrow, by our tests.", "With spin–orbit coupling a gap in r²SCAN+rVV10 is usually too narrow, so it needn't be nearer the real one than the gap without."], "values": {"filled_shells": {"Ba 5p": {"electrons_per_atom": 6.0, "centre_eV": -13.51, "lower_mark_eV": -13.6, "upper_mark_eV": -13.4}, "In 5s": {"electrons_per_atom": 1.1, "centre_eV": -5.56, "lower_mark_eV": -10.9, "upper_mark_eV": -3.2}, "In 5p": {"electrons_per_atom": 1.8, "centre_eV": null, "lower_mark_eV": null, "upper_mark_eV": -1.0}, "Te 5s": {"electrons_per_atom": 1.8, "centre_eV": -10.21, "lower_mark_eV": -11.2, "upper_mark_eV": -6.6}, "Te 5p": {"electrons_per_atom": 4.6, "centre_eV": -1.64, "lower_mark_eV": -4.1, "upper_mark_eV": -0.4}}, "shares_within_0.3_eV_of_the_valence_band_top_percent": {"Te 5p": 91, "In 5p": 3, "Ba 5d": 2, "Te 5s": 1, "In 5s": 1, "the rest": 2}, "shares_within_0.3_eV_of_the_conduction_band_bottom_percent": {"In 5s": 45, "Te 5p": 44, "Ba 5d": 4, "In 5p": 1, "the rest": 5}, "shares_of_the_highest_filled_state_percent": {"Te 5p": 91, "In 5p": 7, "the rest": 2}, "shares_of_the_lowest_empty_state_percent": {"In 5s": 48, "Te 5p": 46, "the rest": 6}}, "structure": {"cell": {"a": 8.726, "c": 6.925}, "sites": [["Ba", "2a", 0, 0, 0], ["In", "4d", 0, 0.5, 0.25], ["Te", "8h", 0.2042, 0.3481, 0]], "relaxed_in": "r²SCAN+rVV10", "starting_structure": "a calculated one from the Alexandria database"}, "ground_state": {"method": "r²SCAN+rVV10", "program": "our DFT code", "energy_above_hull_meV_per_atom": 89, "magnetic_order": "none"}, "notes_on_the_results": {"notes": ["Part of In 5p lies far down, among the s bands, which pull its lower mark down to −10.5 eV, and can pull its centre too, which comes out at −4.39 eV, so neither is given as a value.", "The highest energy at which Ba 5p holds most of the states is −13.46 eV, and the next band begins 1.95 eV above that.", "The remaining notes are on the crystal's structure and ground state.", "The crystal lies 89 meV per atom above another structure of this formula, one from the Materials Project in space group Cccm."]}, "run_times": {"this_property": ["Our DFT code, r²SCAN+rVV10 single point with density of states, 2 runs (7 atoms, 5×5×5 k-mesh, 10×10×10 k-mesh for the density of states): 16 to 17 s each on 16 vCPUs (Intel Xeon).", "Of these, the runs added for the analysis of the shells (methods run: r²SCAN+rVV10) used 4.5 vCPU-minutes.", "Of these, the runs added for the analysis of the band edges (methods run: r²SCAN+rVV10) used 4.3 vCPU-minutes.", "A calculation may also rest on runs that weren't added for it."]}}